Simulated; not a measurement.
{"formula": "RbCdGeP2", "space_group": "P-1", "property": "relaxed structure and formation energy", "method": {"name": "r²SCAN+rVV10", "program": "dft"}, "notes": ["A learned potential took the relaxation's first steps, and DFT finished it. No distortion of lower symmetry was looked for, except any that an order of spins or orbitals brings, so the crystal may be unstable against one.", "The hull is built from a list of measured and predicted phases of these elements, in the same method. Most of those were relaxed by a learned potential and then loosely by DFT, which in a few left the potential's cell as it was.", "A label such as Rb1 counts that element's sites, in the structure's order.", "Our list of phases has no other structure of this formula, so none was compared.", "The gap in r²SCAN+rVV10 is typically 20 to 30% too narrow, by our tests."], "values": {"formation_energy_eV_per_atom": -0.361, "energy_above_hull_meV_per_atom": 0, "cohesive_energy_eV_per_atom": 3.02, "band_gap_eV": 1.28, "gap_is_direct": false, "least_direct_gap_eV": 1.42, "density_g_per_cm3": 4.32, "volume_Å3_per_atom": 25.58, "magnetic_order": "none", "dimensions_of_bonding": 3, "is_polar": false, "nearest_neighbours_Å": {"Ge–P": 2.34, "Cd–P": 2.54, "Rb–P": 3.33}, "neighbours": {"Rb1": "7 P at 3.33 to 3.89 Å, 1 Rb at 3.65 Å and 1 Cd at 3.89 Å", "Rb2": "7 P at 3.35 to 3.70 Å and 1 Rb at 3.65 Å", "Cd1": "3 P (1 at 2.54, 1 at 2.61 and 1 at 2.62 Å) and 1 Cd at 3.08 Å [CdP₃, with angles of 113, 116 and 117°]", "Cd2": "4 P at 2.57 to 2.83 Å, 1 Ge at 3.04 Å and 2 Cd at 3.08 and 3.11 Å [CdP₄, with angles of 91 to 133°]", "Ge1": "3 P (1 at 2.34, 1 at 2.36 and 1 at 2.37 Å) and 1 Ge at 2.41 Å [GeP₃, with angles of 113, 114 and 119°]", "Ge2": "3 P (1 at 2.35, 1 at 2.36 and 1 at 2.39 Å), 1 Ge at 2.46 Å and 1 Cd at 3.04 Å [GeP₃, with angles of 111 and 112°]", "P1 and P3": "2 Ge at 2.34 to 2.39 Å, 1 Cd at 2.61 to 2.66 Å and 3 Rb at 3.33 to 3.55 Å", "P2": "1 Ge at 2.36 Å, 2 Cd at 2.54 and 2.57 Å and 4 Rb at 3.43 to 3.70 Å", "P4": "1 Ge at 2.35 Å, 3 Cd (1 at 2.62, 1 at 2.64 and 1 at 2.83 Å) and 4 Rb at 3.46 to 3.89 Å"}, "shortest_distances_of_other_pairs_Å": {"Rb–Cd": 3.82, "Rb–Ge": 3.87}, "lowest_mixture_of_other_formulas": [{"formula": "Rb2Ge3P3", "space_group": "C2/m", "share_of_atoms": 0.463, "formation_energy_eV_per_atom": -0.376, "structure_is_by_analogy": true}, {"formula": "Rb2Cd5P4", "space_group": "Cmcm", "share_of_atoms": 0.382, "formation_energy_eV_per_atom": -0.35, "structure_is_by_analogy": true}, {"formula": "CdGeP2", "space_group": "I-42d", "share_of_atoms": 0.106, "formation_energy_eV_per_atom": -0.157, "structure_is_from": "the Materials Project"}, {"formula": "Rb3P7", "space_group": "P4_1", "share_of_atoms": 0.05, "formation_energy_eV_per_atom": -0.508, "structure_is_by_analogy": true}], "energy_above_that_mixture_meV_per_atom": -11}, "structure": {"cell": {"a": 8.13, "b": 8.309, "c": 8.505, "alpha": 70.54, "beta": 75.58, "gamma": 73.44}, "sites": [["Rb", "2i", 0.0473, 0.2335, 0.1798], ["Rb", "2i", 0.0575, 0.1957, 0.6909], ["Cd", "2i", 0.4664, 0.8183, 0.6697], ["Cd", "2i", 0.4939, 0.8997, 0.1908], ["Ge", "2i", 0.3438, 0.5509, 0.5257], ["Ge", "2i", 0.457, 0.5883, 0.1001], ["P", "2i", 0.2687, 0.4479, 0.3308], ["P", "2i", 0.2683, 0.8591, 0.4639], ["P", "2i", 0.287, 0.4056, 0.8144], ["P", "2i", 0.3102, 0.8695, 0.9637]], "relaxed_in": "r²SCAN+rVV10", "before_relaxation": {"source": "a guess, made by putting other elements into another crystal's structure, and relaxing or resizing it with learned potentials", "space_group": "P-1", "cell": {"a": 8.265, "b": 8.409, "c": 8.548, "alpha": 70.07, "beta": 75.54, "gamma": 73.21}, "sites": [["Rb", "2i", 0.0482, 0.2353, 0.1872], ["Rb", "2i", 0.0537, 0.1993, 0.6961], ["Cd", "2i", 0.4647, 0.8195, 0.6698], ["Cd", "2i", 0.495, 0.8973, 0.1884], ["Ge", "2i", 0.3468, 0.5493, 0.5263], ["Ge", "2i", 0.4565, 0.5873, 0.1001], ["P", "2i", 0.2725, 0.4459, 0.3335], ["P", "2i", 0.2727, 0.8556, 0.4616], ["P", "2i", 0.2898, 0.4054, 0.8155], ["P", "2i", 0.3144, 0.8689, 0.9621]]}}, "notes_on_the_results": {"notes": ["Through its 3 P, Cd1 shares corners with 3 Cd (Cd–P–Cd 72 to 122°) and 4 Ge. Through its 4 P, Cd2 shares edges with 1 Cd and 1 Ge, and corners with 3 Cd (Cd–P–Cd 72 to 122°) and 3 Ge. Through its 3 P, Ge1 shares corners with 4 Cd and 2 Ge (Ge–P–Ge 93 to 100°). Through its 3 P, Ge2 shares an edge with 1 Cd, and corners with 3 Cd and 2 Ge (Ge–P–Ge 93 to 100°). That count leaves out Rb.", "The formation energy is relative to bcc Rb, hcp Cd, diamond Ge and black P (measured enthalpies usually start from red P or else from white P, which lies higher).", "The relaxed crystal is itself among the listed phases, one built by analogy with a form of RbCdGeAs₂.", "No moments survive from a start with parallel spins.", "The band gap is indirect, from the zone-boundary point k = (0, 0.5, 0) to Γ. The least direct gap lies at Γ. Here k is in the reciprocal axes of the conventional cell."], "on_the_method": {"known_error": "On compounds with a large volume per atom in our tests, it missed measured formation enthalpies by 0.06 eV per atom and volumes by 1.7% on average. Its competing phases and elements may have used any of our builds. Put on one zero, their energies agreed within 0.13 meV per atom in nine of ten, but about one magnetic run in fifty ended in another state."}}, "run_times": {"relaxation_and_ground_state": ["The learned potential PET-MAD, first guess at the structure, which DFT may not use (20 atoms): 13 s on 4 vCPUs (AMD EPYC).", "r²SCAN+rVV10 single point, 2 runs (20 atoms): 14 s (3×3×3 k-mesh, spin-polarised) and 35 s (80 k-points) on 16 vCPUs (Intel Xeon).", "r²SCAN+rVV10 relaxation (20 atoms, 3×3×3 k-mesh, 6 steps): 16 s on 16 vCPUs (Intel Xeon).", "r²SCAN+rVV10 single point with band energies, 2 runs (20 atoms, 3×3×3 k-mesh): 16 s (bands at 30 k-points) and 38 s (bands at 92 k-points) on 16 vCPUs (Intel Xeon).", "Together these used 33 vCPU-minutes."]}}